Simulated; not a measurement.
{"property": "capture of carriers at a defect's level", "host": "Hf₀.₅Zr₀.₅O₂ in hafnia's polar orthorhombic form, with Hf and Zr in alternate (001) planes", "formula": "HfZrO4", "space_group": "Pc", "defect": "Al on a site of Hf next to Al on a site of Hf", "symbol": "Al_Hf–Al_Hf", "level": "(-1/-2)", "method": "Every value is calculated by DFT, and not measured, in our plane-wave PAW DFT code. Each is under its method's name: the screened hybrid HSE06; DD-r²SCAN, which is r²SCAN with a share of 1/ε∞ = 0.205 of unscreened exact exchange; the middle-range hybrid HISS; or plain r²SCAN, whose gap is too narrow. The cell has 144 sites, on r²SCAN's lattice, with one mean-value k-point and smooth cutoffs centred on 510 eV (HSE06 and HISS) and 540 eV (DD-r²SCAN and r²SCAN). Each charge's start came from a search of many sites, shapes and spins in r²SCAN and HSE06, on an earlier build. HSE06 relaxed those starts. To find two states that a downhill path joins, one charge's structure is then given the other charge and relaxed. Each method relaxed both states at those spins, and followed each along the line through the minima, with closed shells kept unpolarised. Lower electronic states were searched for at both minima's structures, and not at the other points. The points take a looser SCF tolerance than the default, which moved a test's energy by under 0.2 meV. Where the carrier leaves its orbital on the defect, the difference of the two curves is extended as a straight line. Levels have Kumagai and Oba's correction (Phys. Rev. B 89, 195205), and count from that method's own band edges. The ions beyond the cell are added, as a second vibration that a point charge displaces, to the relaxation energies, Huang–Rhys factors, light, barriers and cross-sections. Cross-sections follow Alkauskas, Yan and Van de Walle (Phys. Rev. B 90, 075202), on each method's anharmonic curves. All take HSE06's electron–phonon coupling with the bands within 26 meV of the edge, uncorrected for the cell's charge, and a point charge's Sommerfeld factor at HSE06's harmonic mean mass. That analysis is by our own code. There is no spin–orbit coupling, dispersion term, vibrational entropy or narrowing of the gap by vibrations.", "lab_check": {"result": "This kind missed most of the marks that were set before it was compared with measurements. Only its levels passed. The figures are HSE06's, mostly for Si, Ge and GaN, and no gate oxide or silicon nitride was checked.", "levels": "Passed in HSE06 and DD-r²SCAN, and missed in the other two. 55 of 57 were found, and missed by 0.13 eV on average (10% of the gap), and by up to 0.67. DD-r²SCAN's missed by 0.13, HISS's by 0.18 and r²SCAN's by 0.28. Differences within a host missed by 0.14 eV, which is 90% of their mean size, though those over 0.2 eV had the right sign in 93% of pairs. The only three in oxides (Ga₂O₃ and ZnO) were all about 0.4 eV too shallow (34 to 71% of their depth). HSE06's gaps of GaN and AlN are 8% too narrow, and the other hybrids' 5 to 16% too wide. Oxides' gaps may be further off.", "relaxation_energies": "Missed. 20 were too large by 0.17 eV on average (53% of the measured mean), as an offset and not a factor, and the other hybrids' were larger still. In GaN about 0.07 eV of that comes from how the measured ones are defined. Changes within a host were good to 28%, and those over 0.1 eV had the right sign in 96% of pairs. Ten phonon energies were 37% too low, largely as they leave out the ions beyond the cell.", "light": "Missed. All 16 energies were too low, by 0.45 eV on average (17%; DD-r²SCAN's missed by 12% and HISS's by 11%) and by up to 1.3 in ZnO, though changes over 0.2 eV within a host all had the right sign. Ten widths in GaN were within 11% on average, but their order was unreliable.", "cross_sections": "Missed badly. 30 of 44 got a value. The 16 that release under three times their relaxation energy were off by a median factor of 10, and by up to 10⁵. The other 14 were off by a median factor of about 6,000, and by up to 10¹⁰ or more, nearly all too low, as were all 7 at attractive centres.", "barriers": "Missed. The cross-sections' own had a value for only 11, which missed by 0.02 eV on average, or as much as their size. Of the 16 classical barriers on the curves, 8 were under 0.1 eV, and the rest were 0.12 to 2.3 eV. So a high barrier or a small cross-section here doesn't show that the real capture is slow."}, "known_error": "A random sample, of 69 levels of 25 defects, was repeated in HSE06 in a cell about twice as large, at one k-point. In gaps over 2 eV the levels moved by 0.3% of the gap on average, the relaxation energies by 1.5% of their mean and the barriers by 5% of theirs. In narrower gaps those were 1.3%, 7% and 27%, the last mostly in a few cases. Cross-sections typically moved under twofold, but at worst by over 10⁵ (in Ge). By the later, fuller set of those repeats, about one in nine distances between the minima, and one in seven Huang–Rhys factors, moved by 10% or more. Searching 26 crossings in all coordinates changed their barriers by about 20% of their mean, and lowered 5 by over 0.1 eV. In a small cell, VASP's HSE06 repeated 172 sums of the two relaxation energies to 0.3% of their mean in the wider gaps, and to 0.5% in the narrower. In one more it ended in another electronic state, and was 55% higher. A barrier that rests on an extended curve is rough. Searching 61 defects again, with three times the random moves, found a lower state at 7 of their 183 stable charges (4%).", "definitions": "Q is the mass-weighted distance along the straight line from the higher charge's minimum (x = 0) to the lower's (x = 1). A charge's relaxation energy is its energy at the other's structure above its own minimum. Its phonon energy is from the cell's curvature along Q about that minimum, and its Huang–Rhys factor counts the phonons in its relaxation. A barrier on the curves is the least classical energy at which the two states meet, with the carrier at its band's edge. Tunnelling or a crossing off the line can make a real activation energy far lower, and a repulsive centre's field adds to it. Marcus's is (released − λ)²/4λ, for the mean relaxation energy λ, where the two are within twofold. A capture is inverted if it releases more than the final charge's relaxation energy. Light's energies are vertical ones, between the level and that band's edge. They're given where they lie in the gap and both charges keep the carrier on the defect, and don't show that it glows. A width is at half height, for a Gaussian. It takes one vibration along the line for all those in the cell, and so is narrower than they would give wherever soft and stiff ones both take part. A cross-section is for direct capture by many phonons alone, into one final structure, and is the coefficient over √(3kT/m), with the density-of-states mass. It leaves out capture through excited or hydrogen-like states, other vibrations, Auger capture and light, so a real one can be far larger. The carrier is taken to be in its band, though many oxides trap holes by themselves. A host's atom between the sites, with an empty site beside it, has sometimes just swung aside by about 1 Å, with its bonds whole. A small v is a vacancy.", "notes_with_values_in_HSE06_unless_they_name_another_method": ["In this host HSE06 traps a hole with no defect, about 0.35 eV from its band's edge. So a defect binds one only by as much as its level is deeper than that.", "Some of these results are doubtful; see the notes after them."], "band_gap_eV": {"HSE06": 5.62, "DD-r²SCAN": 6.33, "HISS": 6.49, "r²SCAN": 4.47}, "level_above_valence_band_eV": {"HSE06": 1.47, "DD-r²SCAN": 1.9, "HISS": 2.03, "r²SCAN": 0.78}, "distance_between_the_minima_u½Å": {"HSE06": 3.75, "DD-r²SCAN": 3.9, "HISS": 4.09, "r²SCAN": 3.34}, "longest_move_of_an_atom_Å": {"HSE06": 0.51, "DD-r²SCAN": 0.56, "HISS": 0.61, "r²SCAN": 0.38}, "part_of_each_relaxation_energy_from_ions_beyond_the_cell_eV": 0.29, "states": [{"charge": -1, "net_spin_μB": 1, "structure_in_HSE06": "One Al lies 0.36 Å from a 7-fold site of Hf, with 6 O at 1.86 to 2.03 Å. One Al lies on a 7-fold site of Hf, with 5 O at 1.86 to 2.21 Å. Those two atoms are 4.01 Å apart.", "relaxation_is_a_rough_one_from_an_extended_curve_in": "HSE06, DD-r²SCAN and r²SCAN", "relaxation_energy_eV": {"HSE06": 1.59, "DD-r²SCAN": 1.77, "HISS": 1.99, "r²SCAN": 1.29}, "phonon_energy_meV": {"HSE06": 42, "DD-r²SCAN": 45, "HISS": 47, "r²SCAN": 33}, "Huang_Rhys_factor": {"HSE06": 35.0, "DD-r²SCAN": 37.0, "HISS": 39.0, "r²SCAN": 34.0}}, {"charge": -2, "net_spin_μB": 0, "structure_in_HSE06": "One Al lies on a 7-fold site of Hf, with 6 O at 1.89 to 2.08 Å. One Al lies 0.47 Å from a 7-fold site of Hf, with 5 O at 1.85 to 2.28 Å. Those two atoms are 3.38 Å apart.", "relaxation_energy_eV": {"HSE06": 1.83, "DD-r²SCAN": 1.85, "HISS": 1.94, "r²SCAN": 1.61}, "phonon_energy_meV": {"HSE06": 51, "DD-r²SCAN": 52, "HISS": 54, "r²SCAN": 41}, "Huang_Rhys_factor": {"HSE06": 34.0, "DD-r²SCAN": 33.0, "HISS": 34.0, "r²SCAN": 36.0}}], "electron_capture": {"reaction": "Al_Hf–Al_Hf(-1) + e⁻ → Al_Hf–Al_Hf(-2)", "centre": "repulsive", "energy_released_eV": {"HSE06": 4.15, "DD-r²SCAN": 4.43, "HISS": 4.46, "r²SCAN": 3.68}, "barrier_on_the_curves_eV": {"DD-r²SCAN": "over 2.5", "HISS": "over 2.5"}, "Marcus's_barrier_eV": {"HSE06": 0.87, "DD-r²SCAN": 0.95, "HISS": 0.79, "r²SCAN": 0.86}, "emitted_light_eV": {"HSE06": 2.32, "DD-r²SCAN": 2.58, "HISS": 2.52, "r²SCAN": 2.07}, "its_width_at_0_K_eV": {"HSE06": 0.54, "DD-r²SCAN": 0.52, "HISS": 0.51, "r²SCAN": 0.57}, "absorbed_light_that_frees_the_carrier_eV": {"HISS": 6.45}, "direct_multiphonon_cross_section_at_300_K_cm²": {"HSE06": "under 1e-24", "DD-r²SCAN": "under 1e-24", "HISS": "under 1e-24", "r²SCAN": "under 1e-24"}, "in_HSE06": {"coupling_eV_per_u½Å": 0.016, "coupling_taken_at": "Al_Hf–Al_Hf(-1)", "Sommerfeld_factor_at_300_K": 0.015}}, "hole_capture": {"reaction": "Al_Hf–Al_Hf(-2) + h⁺ → Al_Hf–Al_Hf(-1)", "centre": "attractive", "energy_released_eV": {"HSE06": 1.47, "DD-r²SCAN": 1.9, "HISS": 2.03, "r²SCAN": 0.78}, "barrier_rests_on_an_extended_curve_in": "HSE06, DD-r²SCAN and r²SCAN", "barrier_on_the_curves_eV": {"HSE06": 0.0, "DD-r²SCAN": 0.01, "HISS": 0.0, "r²SCAN": 0.07}, "Marcus's_barrier_eV": {"HSE06": 0.01, "DD-r²SCAN": 0.0, "HISS": 0.0, "r²SCAN": 0.08}, "absorbed_light_that_frees_the_carrier_eV": {"HSE06": 3.3, "DD-r²SCAN": 3.75, "HISS": 3.98, "r²SCAN": 2.39}, "doubts_on_the_cross_section": "A value over 1.7e-14 cm² passes what s-wave scattering allows at 300 K, so it only shows that the capture is very fast.", "direct_multiphonon_cross_section_at_300_K_cm²": {"HSE06": 1.6e-12, "DD-r²SCAN": 1.5e-12, "HISS": 2e-12, "r²SCAN": 1.3e-13}, "its_range_among_the_hybrids_in_decades": 0.1, "in_HSE06": {"coupling_eV_per_u½Å": 0.044, "coupling_taken_at": "Al_Hf–Al_Hf(-1)", "Sommerfeld_factor_at_300_K": 18.0, "coefficient_at_300_K_cm³_per_s": 1.2e-05, "cross_section_cm²": {"150 K": 3.4e-12, "450 K": 9.4e-13}, "its_activation_energy_near_300_K_eV": -0.03}}, "agreement_between_methods": {"the_level_lies": {"in the gap's lower half": "HSE06, DD-r²SCAN, HISS and r²SCAN"}, "the_lower_barrier_on_the_curves_is": {"the hole's": "HSE06, DD-r²SCAN, HISS and r²SCAN"}, "the_electron's_capture_is": {"inverted": "HSE06, DD-r²SCAN, HISS and r²SCAN"}, "the_hole's_capture_is": {"not inverted": "HSE06 and r²SCAN", "inverted": "DD-r²SCAN and HISS"}, "range_of_λ_among_the_hybrids_as_percent_of_its_mean": 14}, "atoms_in_HSE06": {"orbital_that_takes_the_carrier": "By Löwdin's projections at x = 0.4 and one k-point, which can make like atoms differ, it has 62% on O1 (mostly p) and 19% on O10 (mostly p), and 1% on the half of the atoms that is furthest from the defect.", "bonds_and_near_distances_that_change_most_Å_from_-1_to_-2": ["O1–Al2 2.743 → 1.885", "O2–Al2 1.862 → 2.435", "O1–O10 2.24 → 2.60", "O7–Al1 1.930 → 2.083", "O13–Zr1 2.325 → 2.439", "Zr2–O2 2.353 → 2.240", "O3–Hf1 2.264 → 2.178"], "columns": "atom | place at x = 0, in Å from the defect's middle | move to x = 1, in Å | moments at x = 0 and 1, in μB | Bader charges likewise", "nearest_atoms": ["Al1 | 1.47 -1.37 0.02 | -0.05 0.17 -0.08 | 0.01 0.00 | 2.59 2.59", "Al2 | -1.47 1.37 -0.02 | 0.37 -0.31 -0.15 | 0.01 0.00 | 2.58 2.58", "O1 | 0.66 -0.05 -1.01 | -0.28 0.19 0.11 | 0.69 0.00 | -1.01 -1.58", "O2 | -2.74 2.35 0.92 | -0.06 0.02 0.05 | 0.00 0.00 | -1.49 -1.39", "O3 | -2.19 -0.10 -0.91 | -0.08 -0.05 -0.01 | 0.03 0.00 | -1.50 -1.50", "O4 | -0.87 0.42 1.48 | -0.01 -0.03 0.06 | 0.00 0.00 | -1.46 -1.47", "O5 | 1.77 -0.31 1.58 | 0.00 0.03 -0.03 | 0.00 0.00 | -1.45 -1.46", "O6 | -0.55 2.39 -1.36 | -0.01 0.06 -0.03 | 0.00 0.00 | -1.50 -1.49", "O7 | 2.54 -2.60 1.04 | -0.02 0.02 -0.01 | 0.00 0.00 | -1.46 -1.43", "O8 | 0.00 -2.29 0.89 | -0.03 0.03 -0.01 | 0.00 0.00 | -1.47 -1.46", "O9 | 2.17 -2.59 -1.42 | -0.05 0.06 -0.01 | 0.00 0.00 | -1.46 -1.46", "O10 | 2.88 -0.26 -0.91 | 0.06 -0.01 0.00 | 0.22 0.00 | -1.31 -1.45", "O11 | -0.15 2.76 1.08 | 0.04 -0.06 -0.02 | 0.00 0.00 | -1.41 -1.40", "O12 | -3.19 2.56 -1.61 | -0.03 0.03 -0.03 | 0.00 0.00 | -1.34 -1.32", "Zr1 | 0.88 1.34 -2.73 | -0.04 -0.04 0.08 | 0.00 0.00 | 2.75 2.74", "Hf1 | -4.03 -1.22 -0.18 | -0.01 0.01 -0.01 | 0.00 0.00 | 2.77 2.77", "Zr2 | -4.39 1.40 2.30 | 0.03 0.03 -0.03 | 0.00 0.00 | 2.73 2.73", "O13 | 2.49 2.41 -4.02 | 0.02 0.01 -0.01 | 0.00 0.00 | -1.39 -1.39"]}, "curves_in_HSE06": {"columns": "x | Q in u½Å | the cell's energy in eV above its own minimum, of Al_Hf–Al_Hf(-1) | of Al_Hf–Al_Hf(-2). Brackets mark a point that the curve leaves out, as one charge's electrons are changing their state there or before it, and a dash one that wasn't obtained.", "points": ["-0.70 | -2.62 | 2.666 | 6.024", "-0.55 | -2.08 | 1.454 | 4.465", "-0.40 | -1.49 | 0.641 | 3.257", "-0.25 | -0.95 | 0.228 | 2.466", "0.00 | 0.00 | 0.000 | 1.542", "0.20 | 0.75 | 0.096 | 1.055", "0.40 | 1.50 | 0.322 | 0.679", "0.60 | 2.25 | 0.605 | 0.367", "0.80 | 3.00 | 0.908 | 0.117", "1.00 | 3.75 | (1.217) | 0.000", "1.24 | 4.63 | (1.633) | 0.315", "1.31 | 4.92 | – | 0.631", "1.43 | 5.35 | – | 1.465", "1.52 | 5.72 | – | 2.682"]}, "host_crystal": {"primitive_cell_Å": ["0.0000 5.0511 0.0000", "-0.0077 0.0000 5.0781", "5.2654 0.0000 -0.0080"], "supercell_matrix": [[-2, 1, -1], [1, -2, -1], [-1, -2, 1]], "nearest_image_Å": 12.5, "means_over_directions_in_r²SCAN": {"optical_permittivity": 4.88, "static_permittivity": 23.6, "mean_longitudinal_optical_phonon_meV": 83}, "masses_of_one_band_and_valley_in_HSE06": {"electron": {"density_of_states": 1.8, "harmonic_mean": 1.8}, "hole": {"density_of_states": 2.5, "harmonic_mean": 1.7}}}, "notes_on_the_results": {"notes_with_values_in_HSE06_unless_they_name_another_method": ["Al_Hf–Al_Hf(-1) is never the lowest charge (a negative U), by at least 0.33 eV: 0 and -2 are equal at 1.71 eV from the valence band's edge.", "This Al_Hf–Al_Hf(-2) lies 0.09 eV above the lowest that was found at that charge, and so is metastable. The level between the two charges' lowest states is at 1.38 eV from the valence band's edge.", "In DD-r²SCAN and HISS the bound on the electron's barrier holds only on this straight line. Two parabolas with the mean relaxation energy would cross at under half that height, so a bent path may be far lower.", "In HISS an atom moves by over 0.6 Å, so one straight vibration describes the change only roughly."]}, "run_times": ["HSE06 relaxation and search for lower electronic states in our DFT code, 4 runs (144 atoms): 29 to 55 s each on one H100.", "HSE06 in our DFT code: both charges' relaxations, the points of both curves, and the searches for lower electronic states (144 atoms): 272 s on one H100.", "HSE06 relaxation of the perfect supercell, and band edges in the primitive cell, in our DFT code (144 atoms): 24 s on one H200.", "HSE06 electron–phonon couplings with the band edges in our DFT code (144 atoms): 137 s on one H100.", "DD-r²SCAN in our DFT code: both charges' relaxations, the points of both curves, and the searches for lower electronic states (144 atoms): 264 s on one H100.", "DD-r²SCAN relaxation of the perfect supercell, and band edges in the primitive cell, in our DFT code (144 atoms): 24 s on one H200.", "HISS in our DFT code: both charges' relaxations, the points of both curves, and the searches for lower electronic states (144 atoms): 362 s on one H100.", "HISS relaxation of the perfect supercell, and band edges in the primitive cell, in our DFT code (144 atoms): 34 s on one H200.", "r²SCAN in our DFT code: both charges' relaxations, the points of both curves, and the searches for lower electronic states (144 atoms): 765 s on 32 vCPUs (Intel Xeon 6975P-C).", "r²SCAN relaxation of the perfect supercell, and band edges in the primitive cell, in our DFT code (144 atoms): 17 s on 32 vCPUs (AMD EPYC)."]}